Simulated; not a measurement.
{"series": "Interstitials at the I1 stacking fault on (0 0 0 1) in hcp Co", "what_changes": "the guest", "about": "These values are gathered from the members' own records, and the series may have further members that aren't given here. A pair of members is compared in the methods that have both. The methods disagree on it if two put it in opposite orders, each by more than any stated margin, and it's otherwise too close to tell if one is within that margin. Signs are counted likewise. A percentage is null where the mean size is within the margin. Agreement between methods doesn't show that they're right.", "quantities": [{"quantity": "the segregation energy on the lowest site found in the fault's own layers, in eV", "methods_and_checks": ["Each energy is against a site far from the fault, and is negative where the fault binds the guest. These segregation energies haven't been checked against measurements."], "members": [{"member": "interstitial H"}, {"member": "interstitial He"}, {"member": "interstitial B"}, {"member": "interstitial C"}, {"member": "interstitial N"}, {"member": "interstitial O"}, {"member": "interstitial F"}]}]}